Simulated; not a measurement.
{"fragment": "SiH3SiHSiH3", "formula": "Si3H7", "face": "ScSi(010)", "about": "Part of a network of reactions for the thermal atomic layer deposition of ScSi on itself. The slab was cut from the crystal at rev-vdW-DF2's lattice (a = 3.975, b = 9.870, c = 3.658 Å), and is 7.6 Å thick, with its lowest 50% of atoms held and Sc and Si outermost. In rev-vdW-DF2 it had the lowest surface energy of 26 endings of 9 low-index faces that aren't polar, each in its smallest cell, at chemical potentials midway between those of the film's equilibria with its two neighbouring solids. In rev-vdW-DF2's tests of this slab with Cl, CO and an adatom, a finer k-mesh than the energies' moved an energy of adsorption by up to 0.01 eV (0.6%), a wider cell (where the site was the same) by 0.007 eV (0.3%), and more held layers by 0.02 eV (1.1%), where the percentages are of those energies' mean size. Its low work function can bring the program's warning of density in the vacuum, but 7.5 Å more vacuum moved the energies of HN(CH₃)₂, CH₃ and Br by at most 0.001 eV (0.1% of their binding).", "method": "Plane-wave PAW DFT. rev-vdW-DF2 made the structures and vibrations, from starts that learned potentials proposed, and r²SCAN+rVV10, optB88-vdW and RPBE are single points on those structures. optB88-vdW is close kin to rev-vdW-DF2, so their agreement shows little, and RPBE has no dispersion, so it binds large fragments too weakly. A star marks what is adsorbed. Each fragment is alone in its cell on a clean face, where a film that grows is crowded and rough. Energies are electronic, with no zero-point energy unless they say so. The slab is Sc32Si32, with its lowest 32 atoms held, in a cell of 1.16 nm² by 25 Å, with a dipole correction. Its k-mesh is 2×2 shifted for structures and 3×3 for energies, which are extrapolated from a Gaussian smearing of 0.2 eV. Each energy had a search for lower electronic states. rev-vdW-DF2's also tested for a magnet, and the other methods have spin only where it found one. Free molecules and solids were relaxed in rev-vdW-DF2 too, in cells and meshes of their own, and each method has one cutoff for them and the slab. Atoms count as bonded within 1.22 times the sum of their covalent radii plus 0.1 Å, and hollows of different stacking aren't told apart. Wavenumbers are with the slab held still, so by the reduced mass the stretch of a bond to one of its atoms is too low, by up to about half where that atom is much the lighter.", "search": "The learned potential PET-MAD relaxed 112 starts, which were made by docking it at random sites. It then tried 64 changes to the lowest. Another learned potential relaxed 144 more starts. DFT relaxed 5 of the proposed structures.", "known_errors": ["Against 9 binding energies of H, O and small molecules on Ru, Rh and Ir, derived from measurements, the mean absolute error was 0.33 eV (29% of the mean size) in rev-vdW-DF2, 0.49 (43%) in r²SCAN+rVV10, 0.33 (29%) in optB88-vdW and 0.29 (25%) in RPBE. In rev-vdW-DF2, all of them were too strong. RPBE's error is mostly that of NH₃ and two alkanes, which it binds too weakly or not at all. In rev-vdW-DF2, 7 differences between them of over 0.2 eV (0.61 on average) were 25% off, and 100% had the right sign. So rev-vdW-DF2 missed our pass mark (0.2 eV and 25%, with differences under 50% off and 85% right in sign). Trends between faces are barely tested. No measured case had a halogen, a precursor or a large ligand, or was on Mo or a compound.", "A random 75 early fragments were searched again, about three times as hard and from another seed. In rev-vdW-DF2 that found a state over 0.1 eV lower (3% of a mean formation energy) in 6 of them, by at most 0.8 eV. The larger ones among them had had about 50 to 65 starts on PET-MAD, where later ones have 112."], "first_starts_that_became_something_else_on_PET-MAD": {"SiH3SiH* + SiH3*": 6, "SiH3SiHSiH2* + H*": 6, "SiH2SiHSiH2* + 2 H*": 1}, "formation_energy_eV": {"reaction": "3 SiH4(g) → SiH3SiHSiH3* + 2.5 H2(g)", "rev-vdW-DF2": -1.85, "r²SCAN+rVV10": -1.87, "optB88-vdW": -1.85, "RPBE": -0.79, "range": "1.08 eV, 68% of their mean size (0.02 eV without RPBE)", "signs": "agree"}, "in_rev-vdW-DF2": {"bonded": "Si to 1 Sc; H to 1 Sc (×3); Si to 2 Sc (×2)", "bonds_to_the_slab_Å": {"Si1–Sc(s)": [2.96], "H2–Sc(s)": [2.14], "Si5–Sc(s)": [2.84, 3.14], "Si7–Sc(s)": [3.23, 3.29], "H8–Sc(s)": [2.12], "H9–Sc(s)": [2.16]}, "own_bonds_Å": {"Si1–H2": 1.54, "Si1–H3": 1.5, "Si1–H4": 1.5, "Si1–Si5": 2.39, "Si5–H6": 1.53, "Si5–Si7": 2.35, "Si7–H8": 1.54, "Si7–H9": 1.54, "Si7–H10": 1.51}, "bader_charge_e": -0.93, "bader_charges_e": {"Si1": 1.64, "Si5": 0.58, "Si7": 1.54}, "work_function_eV": {"clean": 2.93, "with_it": 3.53}, "d_band_centre_of_the_bonded_atoms_when_clean_eV": 1.38, "largest_move_of_a_slab_atom_Å": 0.11, "wavenumbers_cm-1": "55 66 92 128 143 157 186 234 371 395 439 474 485 504 526 596 620 714 833 889 979 1034 1051 1839 1855 1901 1935 2074 2121 2135", "poses_and_their_eV_above_it_on_the_structures_mesh": [["Si to 2 Sc (×3); H to 1 Sc (×4)", -0.03], ["Si to 1 Sc; H to 1 Sc (×3); Si to 2 Sc (×2)", 0.0], ["Si to 1 Sc; H to 1 Sc (×4); Si to 2 Sc and 1 Si; Si to 2 Sc", 0.04], ["Si to 2 Sc; H to 1 Sc (×3); Si to 1 Sc", 0.05], ["Si to 2 Sc; H to 1 Sc (×4); Si to 2 Sc and 1 Si; Si to 1 Sc", 0.15]], "structure_Å": "Si1 0.00 0.00 3.02; H2 -0.38 -0.95 1.87; H3 -1.32 0.25 3.68; H4 0.82 -0.88 3.91; Si5 1.24 1.93 2.38; H6 1.82 1.89 3.79; Si7 -0.60 3.38 2.61; H8 -0.42 4.81 2.08; H9 -1.97 2.86 2.13; H10 -0.98 3.73 4.02; Sc(s) 0.40 -0.05 0.10; Sc(s) 2.79 2.56 0.08; Sc(s) -0.09 5.27 0.04; Sc(s) -2.53 2.62 0.06"}, "run_times": ["a search for a fragment's poses with the learned potential PET-MAD (74 atoms): 391 s on 16 vCPUs (AMD EPYC).", "relaxations with a learned potential, and not DFT (74 atoms): 18 s on one shared H100.", "rev-vdW-DF2 relaxation of a slab, 6 runs (64 to 74 atoms): 54 to 154 s each on 16 vCPUs (AMD EPYC, Intel Xeon).", "rev-vdW-DF2 single point on a slab, with a search for lower electronic states, 4 runs (64 to 74 atoms): 26 to 702 s each on 16 vCPUs (AMD EPYC, Intel Xeon).", "r²SCAN+rVV10 single point on a slab, with a search for lower electronic states, 2 runs (64 to 74 atoms): 99 to 219 s each on 16 vCPUs (AMD EPYC, Intel Xeon).", "optB88-vdW single point on a slab, with a search for lower electronic states, 2 runs (64 to 74 atoms): 34 to 39 s each on 16 vCPUs (AMD EPYC).", "RPBE single point on a slab, with a search for lower electronic states, 2 runs (64 to 74 atoms): 48 to 62 s each on 16 vCPUs (Intel Xeon).", "rev-vdW-DF2 force constants of an adsorbate by finite differences in the DFT code, 2 runs (74 atoms): 253 to 288 s each on 16 vCPUs (AMD EPYC)."]}